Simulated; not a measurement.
{"formula": "C28H32Cl2MnN8O2", "space_group": "P-1", "property": "band gap", "method": {"name": "HSE06, without phonons or spin–orbit coupling", "program": "dft", "known_error": "We have no test on such magnets, and in our tests on 44 magnetic insulators of 3d metals HSE06 missed the measured gap by 0.7 eV on average."}, "notes": ["The least direct gap is taken within one spin.", "Excitations within a partly filled d shell can absorb light far below this gap.", "Coordinates of k are in the reciprocal axes of the conventional cell.", "The remaining notes are on the crystal's structure and ground state.", "r²SCAN+rVV10 can choose the wrong magnetic order, or give one to a crystal that really has none."], "caution": "The crystal's structure or ground state is in some doubt; see the notes after the results.", "values": {"band_gap_eV": 3.89, "gap_type": "between opposite spins", "valence_top_at": "Γ", "conduction_bottom_at": "zone-boundary point k = (0, 0, 0.5)", "least_direct_gap_eV": 3.91, "least_direct_gap_at": "zone-boundary point k = (0, 0, 0.5)"}, "structure": {"cell": {"a": 8.609, "b": 9.056, "c": 9.63, "alpha": 91.81, "beta": 71.74, "gamma": 96.16}, "sites": [["N", "2i", 0.0592, 0.7672, 0.9505], ["N", "2i", 0.1158, 0.0559, 0.764], ["N", "2i", 0.1404, 0.1322, 0.5422], ["N", "2i", 0.205, 0.5815, 0.8597], ["H", "2i", -0.043, 0.5366, 0.2447], ["H", "2i", -0.0248, 0.8612, 0.6188], ["H", "2i", 0.0434, 0.7925, 0.2694], ["H", "2i", 0.1432, 0.3041, 0.1275], ["H", "2i", 0.2308, 0.2183, 0.3331], ["H", "2i", 0.1957, 0.7248, 0.4199], ["H", "2i", 0.2842, -0.0073, 0.0974], ["H", "2i", 0.2954, 0.3752, 0.8504], ["H", "2i", 0.2934, 0.7534, 0.9828], ["H", "2i", 0.2881, 0.4796, 0.3534], ["H", "2i", 0.3414, 0.0907, 0.9603], ["H", "2i", 0.3089, 0.9141, 0.7005], ["H", "2i", 0.3353, 0.0045, 0.42], ["H", "2i", 0.4278, 0.5304, 0.8725], ["H", "2i", 0.4433, 0.7329, 0.6377], ["H", "2i", 0.4218, 0.2584, 0.6294], ["Mn", "1a", 0, 0, 0], ["C", "2i", 0.0641, 0.5571, 0.821], ["C", "2i", 0.0583, 0.1418, 0.6864], ["C", "2i", 0.0546, 0.3593, 0.4625], ["C", "2i", 0.0253, 0.3274, 0.1216], ["C", "2i", 0.1135, 0.209, 0.4205], ["C", "2i", 0.1085, 0.6273, 0.4557], ["C", "2i", 0.1615, 0.4878, 0.418], ["C", "2i", 0.1983, 0.709, 0.9369], ["C", "2i", 0.2395, -0.0115, 0.6649], ["C", "2i", 0.2561, 0.0341, 0.5264], ["C", "2i", 0.3409, 0.4894, 0.8146], ["C", "2i", 0.4215, 0.4949, 0.6512], ["C", "2i", 0.4677, 0.6303, 0.5773], ["C", "2i", 0.4542, 0.3642, 0.5725], ["O", "2i", 0.2413, 0.0568, 1.0403], ["Cl", "2i", 0.4176, 0.8522, 0.1817]], "relaxed_in": "r²SCAN+rVV10", "starting_structure": "a measured one from the Crystallography Open Database"}, "ground_state": {"method": "r²SCAN+rVV10", "program": "dft", "energy_above_hull_meV_per_atom": 181, "band_gap_eV": 2.23, "magnetic_order": "ferromagnetic", "kind_of_order_is_decided_in_this_method": false}, "notes_on_the_results": {"notes": ["The valence top is in the majority spin, and the conduction bottom in the other.", "The remaining notes are on the crystal's structure and ground state.", "The crystal's relaxation moved far from the starting structure.", "Its volume ends 11% smaller and its cell's c ends 10% shorter than in the measured structure from which it began. The calculation leaves out thermal and zero-point expansion.", "The magnetic order is undecided, since the lowest states are too close to rank with confidence. The spins lie 8.6 Å or more apart and hardly couple, so they would be paramagnetic at all but the lowest temperatures."]}, "run_times": {"this_property": ["HSE06 single point with band energies (73 atoms, 12 k-points, bands at 6 k-points, spin-polarised): 86 s on 32 vCPUs (AMD EPYC)."]}}